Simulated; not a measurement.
{"formula": "CaZnGa3", "space_group": "I-4m2", "property": "phonon-limited electrical resistivity", "method": {"name": "Harmonic phonons and their coupling to the electrons by linear response in r²SCAN, without spin–orbit coupling, and then the Boltzmann equation, whose result our own script scales to the converged plasma energy", "program": "dft", "known_error": "In our tests it gave 0.35 to 1.6 times the measured resistivities of 37 compounds, and typically 0.85 times."}, "notes": ["The mesh of phonons stands for a supercell 12 Å wide. The electrons' smearing of 0.4 eV, with which the phonons were calculated, can hide a weak charge-density wave. For the sums over the Fermi surface, the phonons and their coupling were interpolated onto a much denser mesh.", "The resistivity that is given without an axis is the inverse of the conductivity's mean over directions, the mean free path is a mean too, and the plasma energy a root mean square.", "In our tests on 20 superconductors, λ in r²SCAN was typically 1.5 times the value inferred from experiment."], "caution": "Some of these results are doubtful; see the notes after them.", "structure": {"cell": {"a": 4.173, "c": 10.936}, "sites": [["Ca", "2a", 0, 0, 0], ["Zn", "2c", 0, 0.5, 0.25], ["Ga", "2d", 0, 0.5, 0.75], ["Ga", "4e", 0, 0, 0.3874]], "relaxed_in": "r²SCAN", "starting_structure": "a calculated one from the Alexandria database"}, "values": {"resistivity_300K_microohm_cm": 13, "resistivity_by_axis_300K_microohm_cm": {"a": 10, "c": 30}, "resistivity_rise_300K_percent_per_K": 0.35, "resistivity_77K_microohm_cm": 2.3, "resistivity_of_8nm_wire_along_best_of_three_axes_300K_microohm_cm": 28, "current_weighted_mean_free_path_300K_nm": 15, "drude_lifetime_300K_fs": 14, "electronic_thermal_conductivity_by_wiedemann_franz_300K_W_per_m_K": 55, "plasma_energy_eV": 5.2, "plasma_energy_by_axis_eV": {"a": 5.9, "c": 3.4}, "root_mean_square_fermi_speed_1e6_m_per_s": 0.99, "states_of_both_spins_at_fermi_level_per_eV_per_atom": 0.2, "electron_phonon_coupling_lambda": 0.33, "transport_electron_phonon_coupling": 0.32, "phonon_energy_below_which_half_of_the_transport_coupling_lies_meV": 14, "phonon_energy_below_which_half_of_the_resistivity_at_77K_lies_meV": 9.8}, "ground_state": {"method": "r²SCAN", "program": "dft", "energy_above_hull_meV_per_atom": 0, "magnetic_order": "none"}, "notes_on_the_results": {"notes": ["In μΩ cm, the resistivity is 1207 times the transport coupling, λ_tr, over the square of the plasma energy in eV, times 0.97 for how fully 300 K excites the phonons, and times 0.95 for the rest: the current favours the states that scatter least, and the bands change within kT of the Fermi level. The rise with temperature and the value at 77 K are by Ziman's formula, which at 77 K lay 10 to 80% above the full Boltzmann equation in our tests.", "The wire is a square one along b, the best of three directions at right angles, whose walls scatter every electron diffusely. Wires in other directions may differ: in our two tests on cubic metals, they gave up to 7% more in NiAl, and about twice as much in ReO₃.", "The mean free path isn't scaled to the converged plasma energy, and its convergence with the mesh for the Fermi surface wasn't checked. With an eighth of the points on the mesh for the Fermi surface, the resistivity comes out within 1%, and the wire's differs by under 1%. The full mesh's density of states is within 3% of the converged one. The phonons' own mesh wasn't refined. At q = (0.5, 0, 0.5) in the reciprocal axes of the cell that is given, where a distortion would double the primitive cell, the phonons are merely interpolated, so an instability there could be missed."]}, "run_times": {"this_property": ["r²SCAN single point, 2 runs (5 atoms): 6 s (128 k-points) and 12 s (864 k-points) on 4 vCPUs (Intel Xeon).", "r²SCAN relaxation, 2 runs (5 atoms, 5 steps): 13 s (400 k-points) and 22 s (864 k-points) on 4 vCPUs (Intel Xeon).", "r²SCAN DFPT electron–phonon coupling with its ground state, Boltzmann resistivity and Eliashberg equations (5 atoms, 432 k-points, 16-point q-mesh, 8,192-point fine k- and q-mesh): 36 min on 16 vCPUs (Intel Xeon).", "Together these used 9.6 vCPU-hours."]}}